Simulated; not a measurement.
{"formula": "SrSc4O6", "space_group": "Cmcm", "property": "surface energy and work function", "of": {"face": "(1 3 0)", "termination": "Sr, with half a plane of O at 0.08 Å and 2 O at 0.32 Å beneath it as cut"}, "method": {"name": "r²SCAN on a slab", "program": "dft", "known_error": "In our r²SCAN tests, work functions were 0.2 eV too low on average and up to 0.7 (37 faces of 16 crystals), and five elements' mean surface energies within 21% of measurement; compounds' are untested."}, "notes": ["The surface stress is rough: in our test on one face of a metal, it went from 0.8 to 1.9 N/m with the mesh and the thickness.", "The cut isn't flat, but goes round some atoms.", "The cut breaks 14.1 Sc–O (2.13 to 2.24 Å) and 5.3 Sr–O (2.44 to 2.55 Å) bonds per nm², for the two new faces together.", "The slab is bare and stoichiometric. A learned potential (PET-OMat) chose its cut and starting positions, from which r²SCAN relaxed it. A reconstruction may have been missed, and no other thickness was tried."], "caution": "Some of these results are doubtful; see the notes after them.", "structure": {"cell": {"a": 3.161, "b": 10.436, "c": 16.064}, "sites": [["Sr", "4c", 0, 0.1549, 0.25], ["Sc", "8f", 0, 0.0986, 0.6319], ["Sc", "8f", 0, 0.363, 0.5421], ["O", "4a", 0, 0, 0], ["O", "4c", 0, 0.8331, 0.25], ["O", "8f", 0, 0.2722, 0.0853], ["O", "8f", 0, 0.4655, 0.6531]], "relaxed_in": "r²SCAN", "starting_structure": "a calculated one from the Alexandria database", "slab": {"atoms": 110, "thickness_A": 11.7, "surface_cell": {"a": 7.05, "b": 16.06, "gamma": 90.0}}}, "values": {"surface_energy_J_per_m2": 0.92, "work_function_eV": 2.57, "tensile_surface_stress_averaged_over_directions_N_per_m": 2.4, "outer_atoms_move_out_from_slab_middle_A": {"Sr": 0.11}}, "ground_state": {"method": "r²SCAN", "program": "dft", "energy_above_hull_meV_per_atom": 78, "magnetic_order": "none"}, "notes_on_the_results": {"notes": ["Those differ slightly, which adds to the error of any difference between the runs, and can by itself fail a check."]}, "run_times": {"this_property": ["The learned potential PET-OMat, first guess at the structure, which DFT may not use (22 atoms): 11 s on 4 vCPUs (AMD EPYC).", "The learned potential PET-OMat, screening and relaxations of candidate slabs, 5 runs: from 11 s (at most 112 atoms) to 6.2 min (at most 112 atoms, 14 faces) on 16 vCPUs (AMD EPYC), summing to 14 min.", "r²SCAN relaxation in a fixed cell, 2 runs (cell with vacuum): 2.5 min (110 atoms, 18 k-points, 9 steps) and 4.3 min (154 atoms, 12 k-points, 6 steps) on 16 vCPUs.", "r²SCAN relaxation in a fixed cell (44 atoms, 48 k-points, cell with vacuum, 9 steps): 7 s on one H100 GPU.", "r²SCAN single point, 3 runs: from 58 s (44 atoms, 540 k-points) to 3.1 min (22 atoms, 984 k-points) on 16 vCPUs, summing to 7.0 min.", "r²SCAN single point, 2 runs: 2.0 min (22 atoms, 896 k-points) and 4.2 min (44 atoms, 108 k-points, cell with vacuum) on 4 vCPUs.", "r²SCAN single point (22 atoms, 900 k-points): 4 s on one H100 GPU.", "r²SCAN single point (154 atoms, 24 k-points, cell with vacuum): 8.8 min on 32 vCPUs (Intel Xeon).", "r²SCAN single point (22 atoms, 180 k-points, cell with vacuum): 75 s on 16 vCPUs (Intel Xeon).", "r²SCAN relaxation in a fixed cell (22 atoms, 84 k-points, cell with vacuum, 6 steps): 6.2 min on 16 vCPUs (Intel Xeon).", "Together these used 15 vCPU-hours and 10 s of an H100.", "These runs were for 4 cuts of its faces together."]}}